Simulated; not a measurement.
{"formula": "Ni8Sn2Ge", "space_group": "Immm", "property": "Mössbauer parameters", "of": {"nucleus": "119Sn"}, "method": {"name": "r²SCAN", "program": "dft", "known_error": "In our tests its isomer shifts missed 27 measured ones by 0.12 mm/s on average, and its splittings were typically a quarter off, and too large for tin(II)."}, "notes": ["The parameters are for atoms at rest. Velocities are for the γ ray of 23.87 keV. The splitting has the sign of eQVzz, for the excited level's tabulated quadrupole moment Q of −132 mb (Stone, IAEA, INDC(NDS)-0833, 2021).", "The isomer shift is against CaSnO₃ or SnO₂, from the density at the nucleus by a straight line that is fitted to the measured shifts of 27 sites. How well it ranks similar crystals hasn't been tested.", "Spin–orbit coupling is left out, which can move the gradients at and beside Sn. In our tests it moved some heavy elements' by next to nothing, and Bi's in Bi₂Se₃ by over half."], "values": {"sites": {"Sn": {"isomer_shift_mm_per_s": 1.3, "quadrupole_splitting_mm_per_s": 0.34, "Vzz_1e21_V_per_m2": -4.02, "asymmetry": 0.3, "Vzz_axis": "along a"}}}, "structure": {"cell": {"a": 4.195, "b": 5.388, "c": 12.515}, "sites": [["Ni", "4g", 0, 0.2371, 0], ["Ni", "4i", 0, 0, 0.1763], ["Ni", "8l", 0, 0.2501, 0.3538], ["Sn", "4j", 0.5, 0, 0.324], ["Ge", "2b", 0, 0.5, 0.5]], "relaxed_in": "r²SCAN", "starting_structure": "a calculated one from the Alexandria database"}, "ground_state": {"method": "r²SCAN", "program": "dft", "energy_above_hull_meV_per_atom": 94, "magnetic_order": "none"}, "notes_on_the_results": {"notes": ["By Löwdin's projections, Sn's valence shell holds 1.42 s and 3.22 p electrons, of which the p orbital along the axis of Vzz holds 1.09 electrons, and the two across it 1.07 each on average. These counts move charge from anions to cations, so they compare only between sites with like neighbours, and to about 0.03 electron. In our tests an imbalance of under 0.2 electron followed the gradient poorly. In a few test crystals an s electron was worth about +3.6 mm/s of shift, and a p electron −0.4."]}, "run_times": {"this_property": ["r²SCAN single point with electric field gradients (11 atoms, 1,296 k-points): 16 s on 16 vCPUs (Intel Xeon).", "r²SCAN single point with electric field gradients (11 atoms, 576 k-points): 58 s on 4 vCPUs (Intel Xeon).", "r²SCAN single point (11 atoms, 576 k-points): 93 s on 4 vCPUs (Intel Xeon).", "Together these used 14 vCPU-minutes."]}}